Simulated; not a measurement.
{"property": "adsorption energy", "adsorbate": "SiH2(NHtBu)2", "adsorbate_name": "bis(tert-butylamino)silane", "adsorbate_formula": "C8H22N2Si", "surface": "a free monolayer of WSe₂", "series": ["Adsorption of the disubstituted silanes, SiH2X2, on a free monolayer of WSe₂, changing the group X", "Adsorption of SiH2(NHtBu)2 on layered materials, changing the material"], "definition": "The energy of the slab with one adsorbate, less those of the relaxed clean slab and the free adsorbate, so that a negative one means binding. It has no zero-point, thermal or spin–orbit term.", "method": "Plane-wave PAW DFT in our DFT code, with a dipole correction and Gaussian smearing of 0.01 eV, extrapolated to none. r²SCAN+rVV10 relaxed the slabs at a cutoff of 570 eV with a shifted 2×2 mesh. rev-vdW-DF2, RPBE-D3, HSE06-D3 and ωB97M-V are self-consistent single points on those structures, at 510 eV (570 for ωB97M-V). D3 is the dftd3 library's, with zero damping for RPBE and Becke–Johnson damping for HSE06. VASP 6.6.1 repeated the main single points at 600 eV, from two starts of the spins and with a free moment. The free adsorbate is in a box, at Γ, relaxed from a conformer that the learned potential OrbMol chose. Our DFT code's cutoffs are the middle of a smooth edge, and its single points have its search for lower electronic states. The slab's runs have no spin, and that with the adsorbate was tested for a magnetic state.", "slab": "The sheet has the bulk crystal's lattice, and one atom is held so that it can't drift. Its cell has 32 Se and 16 W, and one adsorbate on one side, which is 0.66 per nm².", "search": "The learned potential PET-MAD with D3 and another learned potential proposed poses from 240 starts and 48 further moves. DFT took a few steps in 10 trials, and went on to relax 4. The search was for the whole molecule, and didn't look for its reactions, whose products may lie much lower. Starts were put in contact, so a barrier may lie between the gas and a structure here.", "known_errors": "Against 9 measured energies of hydrocarbons, N₂ and CO on graphite or graphene, r²SCAN+rVV10 passed our check. It missed them by 0.01 eV on average (3% of their mean), and changes between like cases by 0.02 eV (7%). The other methods' errors in the energies were 6% in rev-vdW-DF2 and 6% in RPBE-D3. None of those adsorbates had Si, so this case counts as unchecked. In 76 adsorptions of molecules on silicon and, less often, its oxide and nitride, mostly weak ones, the mean differences from our values corrected to CCSD(T) were 8% (0.05 eV) for r²SCAN+rVV10, 10% for rev-vdW-DF2, 12% for ωB97M-V, 15% for RPBE-D3 and 17% for HSE06-D3. In 70 random cases, two searches that were at least as thorough as this one differed by over 0.05 eV in five (by up to 1.2 eV, or about 50%), and in a sixth only one of them found a minimum with the molecule whole. So a lower structure is missed in a few per cent or more. In 25 cases, 1.3 to 2 times the area moved the energy by 0.02 eV on average (1%), and 0.19 at most. In 27 cases on nine crystalline faces, a slab half as thick again moved it by 0.01 eV on average (1%) and 0.08 at most, but on rutile TiO₂(110) the thickness moved it by up to 0.3 eV (12%).", "adsorption_energy_eV": {"r²SCAN+rVV10": -0.65, "rev-vdW-DF2": -0.6, "RPBE-D3": -0.77, "HSE06-D3": -1.0, "ωB97M-V": -0.8, "r²SCAN+rVV10 in VASP": -0.65}, "agreement": "The 5 functionals agree on the sign. They span 0.40 eV, or 62% of r²SCAN+rVV10's value.", "log10_of_the_desorption_rate_per_s": {"about": "Only an estimate, which takes the binding energy for the barrier. Its prefactor of 1e16 per second is assumed, and could be off by two or three powers of ten. Each 0.1 eV of error in the energy is about another, and r²SCAN+rVV10 mostly binds too strongly, so the true rate is probably higher, and may lie outside the range. A reaction may come first.", "150 °C": {"r²SCAN+rVV10": 8, "range_over_the_functionals": [4, 9]}, "300 °C": {"r²SCAN+rVV10": 10, "range_over_the_functionals": [7, 11]}}, "in_r²SCAN+rVV10": {"geometry": {"about": "A bond here is a distance within 0.4 Å of the sum of two covalent radii, or 0.3 Å with H.", "binding": "No atom of it is within bonding distance of the surface, and it has no ordinary hydrogen bond.", "pair_that_comes_nearest_to_a_bond_ang": {"adsorbate H to surface Se": 2.85}, "height_of_its_lowest_C_over_the_outermost_Se_ang": 3.35, "largest_move_in_the_slab_but_for_H_ang": {"Se": 0.01}, "shortest_distance_to_its_periodic_images_ang": 5.24}, "parts_of_the_energy_eV": {"straining_the_slab": 0.0, "straining_the_adsorbate": 0.02, "between_its_periodic_images_without_the_slab": -0.01, "joining_the_two_in_those_shapes": -0.66}, "rVV10's_term_within_the_whole_eV": -0.53, "bader_charges_e": {"net_on_the_adsorbate's_atoms": -0.01}, "dipole_of_the_free_adsorbate_debye": 1.26, "shift_of_the_vacuum_level_on_adsorption_eV": -0.15, "other_relaxed_structures": [{"binding": "No atom of it is within bonding distance of the surface. It donates 1 hydrogen bond.", "energy_from_the_same_zero_eV": -0.62}], "structure": {"about": "In Å, from the slab's nearest atom, with z along the outward normal.", "cell_ang": [[13.2, 0.0, 0.0], [-6.6, 11.431, 0.0], [0.0, 0.0, 27.0]], "adsorbate": ["Si 1.15 0.31 3.86", "H 2.37 0.22 4.70", "H 1.46 0.90 2.53", "C -1.35 -2.27 4.61", "C 0.15 -2.36 4.30", "C 0.44 -3.68 3.57", "C 0.95 -2.32 5.60", "N 0.58 -1.25 3.44", "H -1.68 -3.12 5.20", "H -1.56 -1.35 5.16", "H -1.92 -2.25 3.68", "H 1.50 -3.76 3.33", "H 0.14 -4.54 4.17", "H -0.12 -3.72 2.63", "H 0.66 -3.16 6.24", "H 0.75 -1.40 6.15", "H 2.02 -2.39 5.41", "H 0.22 -1.35 2.50", "C -0.51 3.41 3.62", "C -1.02 2.14 4.33", "C -1.87 1.32 3.36", "C -1.86 2.54 5.54", "N 0.11 1.32 4.80", "H 0.10 4.01 4.30", "H 0.11 3.14 2.76", "H -1.34 4.02 3.26", "H -1.28 1.00 2.49", "H -2.26 0.43 3.85", "H -2.71 1.92 3.00", "H -1.26 3.12 6.25", "H -2.23 1.65 6.05", "H -2.71 3.15 5.23", "H 0.56 1.74 5.60"], "nearest_atoms_of_the_slab": ["Se 0.00 0.00 0.00", "Se -1.65 2.86 0.00", "Se -1.65 -2.86 0.01", "Se 1.65 2.86 0.01", "Se 3.30 0.00 0.02", "Se 1.66 -2.86 0.01", "Se 0.00 -5.72 0.02", "Se -3.30 0.00 0.01", "Se 0.00 5.71 0.02", "Se -4.94 2.86 0.01"]}}, "orbital_levels_from_the_vacuum_eV": {"about": "A thin slab's edges differ from a thick crystal's, and may be those of either face. An empty level within 1.2 eV of the vacuum is left out.", "r²SCAN+rVV10": {"clean_slab_over_the_whole_zone": {"highest_filled": -5.35, "lowest_empty": -3.65}, "free_adsorbate": {"highest_filled": -5.37}, "clean_slab_on_the_mesh": {"highest_filled": -5.4, "lowest_empty": -3.58}, "with_the_adsorbate_on_the_mesh": {"highest_filled": -5.25, "lowest_empty": -3.43, "shares_of_those_on_the_adsorbate": [0.01, 0.0]}}, "HSE06": {"clean_slab_over_the_whole_zone": {"highest_filled": -5.48, "lowest_empty": -3.44}, "free_adsorbate": {"highest_filled": -6.06}, "clean_slab_on_the_mesh": {"highest_filled": -5.54, "lowest_empty": -3.36}, "with_the_adsorbate_on_the_mesh": {"highest_filled": -5.42, "lowest_empty": -3.24, "shares_of_those_on_the_adsorbate": [0.0, 0.0]}}}, "runs_below": "They are those on the slab with its adsorbate, and any that ran out of memory. The references' had like inputs, and are left out with their warnings. The first steps were stopped after six on purpose, which our DFT code can call a failure.", "run_times": ["relaxations with a learned potential, and not DFT (81 atoms): 42 s on one shared H100.", "search for poses with the learned potential PET-MAD-S 1.6.0 and D3 (81 atoms): 1,157 s on 16 vCPUs (AMD EPYC).", "r²SCAN+rVV10 first steps from several poses in our DFT code, 3 runs (81 atoms): 600 to 2,327 s each on 8 vCPUs (AMD EPYC, Intel Xeon).", "r²SCAN+rVV10 relaxation in our DFT code (81 atoms): 476 s on 8 vCPUs (Intel Xeon).", "r²SCAN+rVV10 single point in our DFT code, 2 runs (81 atoms): 505 to 744 s each on 16 vCPUs (AMD EPYC, Intel Xeon).", "rev-vdW-DF2 and RPBE single points in our DFT code (81 atoms): 374 s on 8 vCPUs (Intel Xeon).", "run in our DFT code that needed more memory, 2 runs: 1,089 to 2,890 s each on 8 vCPUs (Intel Xeon).", "HSE06 single point in our DFT code (81 atoms): 797 s on 16 vCPUs (AMD EPYC).", "run in our DFT code that needed more memory: 4,550 s on 16 vCPUs (Intel Xeon).", "ωB97M-V single point in our DFT code (81 atoms): 2,801 s on 32 vCPUs (AMD EPYC)."]}